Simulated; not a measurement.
{"formula": "ZrMnAl2", "space_group": "Cmcm", "property": "electric field gradients and quadrupole couplings", "method": {"name": "r²SCAN", "program": "dft", "known_error": "In our tests on 74 crystals, none a known magnet or with a U, 83 quadrupole couplings lay typically 10% from the measured ones, but small ones can be far off, and in four salts with nearly degenerate d orbitals Fe's Mössbauer splittings were mostly 1.6 to 3 times too large."}, "notes": ["The gradients are for atoms at rest. Vzz is the tensor's principal value of largest size. A coupling is the size of eQVzz/h, for the isotope's tabulated quadrupole moment Q (Stone, IAEA, INDC(NDS)-0833, 2021).", "The gradients are those of the magnetic state, whose order, uneven filling of the orbitals or slight distortion can give a site a gradient or an asymmetry that the structure's symmetry forbids. Where it makes a site's atoms differ, the largest is given. An NQR line leaves out the hyperfine field of that order, which would split it.", "The remaining notes are on the crystal's structure and ground state.", "r²SCAN can give a metal moments that are too large, or that the real one lacks, and can choose the wrong order."], "caution": "Some of these results are doubtful; see the notes after them.", "values": {"sites": {"Zr": {"Vzz_1e21_V_per_m2": -4.31, "asymmetry": 0.03, "isotope": "91Zr", "quadrupole_coupling_size_MHz": 18.4, "highest_NQR_line_MHz": 5.51}, "Mn": {"Vzz_1e21_V_per_m2": -3.41, "asymmetry": 0.96, "isotope": "55Mn", "quadrupole_coupling_size_MHz": 27.2, "highest_NQR_line_MHz": 7.24}, "Al": {"Vzz_1e21_V_per_m2": 1.68, "asymmetry": 0.11, "Vzz_axis": "at 44° to its shortest bond (to Mn)", "isotope": "27Al", "quadrupole_coupling_size_MHz": 5.95, "highest_NQR_line_MHz": 1.78}}}, "structure": {"cell": {"a": 4.182, "b": 9.891, "c": 6.565}, "sites": [["Zr", "4c", 0, 0.0752, 0.25], ["Mn", "4c", 0, 0.7915, 0.25], ["Al", "8f", 0, 0.3691, 0.0528]], "relaxed_in": "r²SCAN", "starting_structure": "a calculated one from the Alexandria database"}, "ground_state": {"method": "r²SCAN", "program": "dft", "energy_above_hull_meV_per_atom": 70, "magnetic_order": "ferromagnetic"}, "notes_on_the_results": {"notes": ["Among the atoms of Al, Vzz lies along 2 different directions.", "By Löwdin's projections, Al's p orbital along the axis of Vzz holds 0.78 electrons, and the two across it 0.88 each on average. These counts move charge from anions to cations, so they compare only between sites with like neighbours, and to about 0.03 electron. In our tests an imbalance of under 0.2 electron followed the gradient poorly.", "At Zr and Mn, a coarser mesh of k-points may change the gradient by up to a quarter, or by 0.04 × 10²¹ V/m² where it is small.", "Where the asymmetry is near 1, Vzz's sign and axis say little."]}, "run_times": {"this_property": ["r²SCAN single point with electric field gradients, 2 runs (8 atoms, spin-polarised): 32 s (1,350 k-points) and 62 s (3,240 k-points) on 16 vCPUs (Intel Xeon).", "r²SCAN single point (8 atoms, 750 k-points, spin-polarised): 40 s on 16 vCPUs (Intel Xeon).", "Together these used 36 vCPU-minutes."]}}